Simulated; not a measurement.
{"formula": "La3Mg2Ag4", "space_group": "C2/m", "property": "electric field gradients and quadrupole couplings", "method": {"name": "r²SCAN", "program": "dft", "known_error": "In our tests on 74 crystals, 83 quadrupole couplings of various elements lay typically 10% from the measured ones, and within 25% four times in five, though small ones can be far off."}, "notes": ["The gradients are for atoms at rest. Vzz is the tensor's principal value of largest size. A coupling is the size of eQVzz/h, for the isotope's tabulated quadrupole moment Q (Stone, IAEA, INDC(NDS)-0833, 2021). A site's number counts its element's sites in the structure's order."], "caution": "Some of these results are doubtful; see the notes after them.", "structure": {"cell": {"a": 11.522, "b": 4.863, "c": 9.212, "beta": 117.26}, "sites": [["La", "2a", 0, 0, 0], ["La", "4i", 0.3636, 0, 0.3085], ["Mg", "4i", 0.3317, 0, 0.6621], ["Ag", "4i", 0.0737, 0, 0.4034], ["Ag", "4i", 0.2735, 0, 0.9316]], "relaxed_in": "r²SCAN", "starting_structure": "a calculated one from the Alexandria database"}, "values": {"sites": {"La1": {"Vzz_1e21_V_per_m2": 6.19, "asymmetry": 0.85, "Vzz_axis": "at 48° to its shortest bond (to Ag)", "isotope": "139La", "quadrupole_coupling_size_MHz": 30.8, "highest_NQR_line_MHz": 6.09}, "La2": {"Vzz_1e21_V_per_m2": 10.6, "asymmetry": 0.73, "Vzz_axis": "at 56° to its shortest bond (to Ag)", "isotope": "139La", "quadrupole_coupling_size_MHz": 53.0, "highest_NQR_line_MHz": 10.7}, "Mg": {"Vzz_1e21_V_per_m2": 1.35, "asymmetry": 0.39, "isotope": "25Mg", "quadrupole_coupling_size_MHz": 6.52, "highest_NQR_line_MHz": 1.9}, "Ag1": {"Vzz_1e21_V_per_m2": 9.03, "asymmetry": 0.06}, "Ag2": {"Vzz_1e21_V_per_m2": 11.5, "asymmetry": 0.13}}}, "ground_state": {"method": "r²SCAN", "program": "dft", "energy_above_hull_meV_per_atom": 30, "magnetic_order": "none"}, "notes_on_the_results": {"notes": ["At Mg, Ag1 and Ag2, a coarser mesh of k-points may change the gradient by up to a quarter, or by 0.04 × 10²¹ V/m² where it is small.", "Where the asymmetry is near 1, Vzz's sign and axis say little."]}, "run_times": {"this_property": ["r²SCAN single point with electric field gradients, 2 runs (9 atoms): 16 s (945 k-points) and 47 s (1,920 k-points) on 16 vCPUs (AMD EPYC)."]}}